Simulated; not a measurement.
{"molecule": "AsMe2(NiPr2)", "what": "How (diisopropylamino)dimethylarsine ionises, takes up an electron and breaks into ions, in the gas", "formula": "C8H20AsN", "ligands": {"Me": "methyl", "NiPr2": "diisopropylamido"}, "about": "Each species is calculated as one molecule in vacuum, in its lowest form found. Molecules are chosen to fill series, and some have never been made.", "series": ["The ions of MMe2(NiPr2), in the gas", "The ions of As(NiPr2)X2, in the gas", "The ions of AsMe2X, in the gas", "Ions by the loss of Me from MMe2(NiPr2), in the gas", "Ions by the loss of X from As(NiPr2)X2, in the gas", "Ions by the loss of Me from AsMe2X, in the gas", "Ions by the loss of NiPr2 from MMe2(NiPr2), in the gas", "Ions by the loss of NiPr2 from As(NiPr2)X2, in the gas", "Ions by the loss of X from AsMe2X, in the gas"], "method": {"program": "PySCF 2.15.1, with density fitting. Our own code converges most of its orbitals, by direct minimisation, moves the atoms, and does some of its sums in a faster order.", "structures": "Relaxed in ωB97X-D3(BJ) and def2-TZVP (def2-SVP on C and H past 12 atoms), with core potentials beyond Kr, and with diffuse s and p functions for an anion. Differences of its forces gave the harmonic vibrations. Hirshfeld's charges and spins rest on spherical, spin-restricted Hartree–Fock atoms in their ground configurations, with fractional fillings.", "search": "A neutral's shapes, conformers and spins were searched with the learned potential OrbMol-v2, and then with DFT. Each ion was relaxed in its likely spins, first in def2-SVP, from the neutral's structure, from forms that the potential proposed and, with up to 8 atoms, from stretched and bent ones. NiPr2⁺ also started with a hydrogen moved on to the radical's N, O or S. An ion is given in the lowest form that any start reached, even if its bonds changed. Other isomers weren't searched for, and may lie lower.", "energies": "Differences of single points on those structures, with all electrons and scalar relativity (X2C), in x2c-TZVPPall with diffuse s, p and d functions (on H, x2c-TZVPall with a diffuse s). Each electronic state is the lowest found in ωB97X-D3(BJ), and the other methods start from it. Open shells are unrestricted, and so is a singlet where that was found to lower it. The main method is ωB97M-V, whose VV10 term is added after convergence, and B2GP-PLYP is a double hybrid. Each species has the spin that is lowest in ωB97M-V, unless all three other functionals put another lower. PBE0, and r²SCAN more so, tend to spread a hole or an extra electron too widely, which makes such ions too stable. An anion counts only if it holds its electron, in ωB97M-V and at its own structure, since the energy of one that doesn't depends on the basis.", "shared_terms": "Every method's value includes the same spin–orbit shift, from two-component X2C with Boettger's screening, in a split-valence basis, with 30% exact and 70% non-collinear Slater exchange, whose spin part is scaled where a transition metal's spin would otherwise change. In tests that scaling itself lowered a state by up to 0.14 eV (2% of an ionisation energy), and which states had it isn't recorded. The shift can also miss much of a degenerate level's lowering, which matters most in small radicals of heavy metals. Adiabatic values and thresholds are for 0 K, with the same unscaled zero-point energies. Vertical ones have none. An affinity is positive where the anion lies below the neutral.", "neutrals_whose_search_was_refined_in_PBE0-D3(BJ)_in_dft": ["AsMe2(NiPr2)", "CH3", "AsMe2", "NiPr2"]}, "checks_against_measurements": ["On 58 measured vertical ionisation energies of main-group molecules (all closed-shell, and mostly halides, hydrides and organics), ωB97M-V is off by a mean of 0.14 eV (1.3%), which passes the limit of 3% that was set beforehand, as do its trends. It had no case like this one, so this counts as unchecked.", "On 34 measured adiabatic ionisation energies of main-group molecules (mostly small hydrides, halides and alkyls, and none of Ga, In, Sn or Zn), ωB97M-V is off by a mean of 0.16 eV (1.6%), which passes the limit of 3% that was set beforehand, as do its trends. It had no case like this one, so this counts as unchecked.", "On 16 measured thresholds of dissociative ionisation (of halomethanes, three hydrides and three carbonyls), ωB97M-V is off by a mean of 0.25 eV (2.1%), which passes the limit of 3% that was set beforehand, as do its trends. It had no case like this one, so this counts as unchecked.", "Vertical affinities and the other thresholds have no check of their own."], "check_of_the_search": "120 of these molecules, of up to 25 atoms, were drawn at random and calculated again from other starts, with twice the search. Of 63 main-group ones, 59 kept their ionisation energies and adiabatic affinity within 0.05 eV (about 0.5% of an ionisation energy), and in 1 a value changed by over 0.2 eV or only one search found the ion. Of 57 with a transition metal, 54 kept their ionisation energies and adiabatic affinity within 0.05 eV (about 0.5% of an ionisation energy), and in none a value changed by over 0.2 eV or only one search found the ion.", "check_in_a_second_code": "Psi4 1.11 repeated ωB97M-V's single points for 56 small molecules drawn at random, from its own first guess and with no search for the electronic state. Of 99 adiabatic ionisation energies and affinities, 88 agree within 0.02 eV (about 0.2% of an ionisation energy, or 1% of an affinity), and 9 differ by over 0.1 eV. In 8 of those Psi4's total energies are the higher, as they would be if it stopped in a higher state. The median difference is 0.3 meV. ", "ionisation": {"vertical_ionisation_energy": {"eV": {"ωB97M-V": 7.49, "PBE0-D3(BJ)": 7.29, "r²SCAN-D4": 7.19, "B2GP-PLYP-D3(BJ)": 7.46}, "agreement": "They agree on its sign, and span 0.30 eV (4% of ωB97M-V's).", "of_which_eV": {"spin–orbit": 0.0}}, "adiabatic_ionisation_energy": {"eV": {"ωB97M-V": 7.13, "PBE0-D3(BJ)": 6.92, "r²SCAN-D4": 6.82, "B2GP-PLYP-D3(BJ)": 7.06}, "agreement": "They agree on its sign, and span 0.31 eV (4% of ωB97M-V's).", "of_which_eV": {"zero-point": 0.04, "spin–orbit": 0.0}}, "the_ion's_relaxation_from_the_neutral's_structure_in_ωB97M-V_eV": -0.4, "the_orbital_that_is_emptied_in_ωB97M-V": {"percent_on": {"N 2p": 71, "C 2p": 20, "C 2s": 4}, "rms_radius_Å": 1.7, "without_that_electron_it_is_a": "doublet"}}, "attachment": {"notes": ["At the neutral's structure, AsMe2(NiPr2)⁻ isn't bound in these calculations, so no vertical affinity is given.", "No form of AsMe2(NiPr2)⁻ was found that holds its electron and lies less than 1 eV above AsMe2(NiPr2), in ωB97X-D3(BJ) and without zero-point energy."]}, "breaking": {"a_threshold_is": "The least energy that an electron has to bring, for two parts at rest in their lowest forms. An ion can appear later than that, since no barrier or rate of breaking is calculated, and attachment happens only at the molecule's resonances, which aren't calculated either. A negative threshold means that the step gives out energy. To break a bond into neutrals or an ion pair, an electron usually has to excite the molecule first, which can take several eV more than the energy given. Only the breaks that are listed were calculated, and another, such as one within a ligand or the loss of H2 or HX, may need less.", "breaks": [{"parts": [{"species": "AsMe(NiPr2)", "name": "(diisopropylamido)(methyl)arsenic", "spins": {"AsMe(NiPr2)": "doublet", "AsMe(NiPr2)⁺": "singlet", "AsMe(NiPr2)⁻": "singlet"}, "in_ωB97M-V_eV": {"adiabatic ionisation energy": 6.08, "adiabatic electron affinity": 0.79}}, {"species": "CH3", "name": "methyl radical", "spins": {"CH3": "doublet", "CH3⁺": "singlet", "CH3⁻": "singlet"}, "in_ωB97M-V_eV": {"adiabatic ionisation energy": 9.74, "adiabatic electron affinity": 0.05}}], "thresholds": [{"bond dissociation energy at 0 K": "AsMe2(NiPr2) → AsMe(NiPr2) + CH3", "eV": {"ωB97M-V": 2.64, "PBE0-D3(BJ)": 2.55, "r²SCAN-D4": 2.35, "B2GP-PLYP-D3(BJ)": 2.54}, "agreement": "They agree on its sign, and span 0.29 eV (11% of ωB97M-V's).", "of_which_eV": {"zero-point": -0.21, "spin–orbit": 0.0}}, {"dissociative ionisation": "e⁻ + AsMe2(NiPr2) → AsMe(NiPr2)⁺ + CH3 + 2 e⁻", "eV": {"ωB97M-V": 8.72, "PBE0-D3(BJ)": 8.65, "r²SCAN-D4": 8.44, "B2GP-PLYP-D3(BJ)": 8.51}, "agreement": "They agree on its sign, and span 0.28 eV (3% of ωB97M-V's).", "of_which_eV": {"zero-point": -0.17, "spin–orbit": 0.0}, "dissociation_energy_of_AsMe2(NiPr2)⁺_into_these_in_ωB97M-V_eV": 1.59}, {"dissociative ionisation": "e⁻ + AsMe2(NiPr2) → AsMe(NiPr2) + CH3⁺ + 2 e⁻", "eV": {"ωB97M-V": 12.37, "PBE0-D3(BJ)": 12.54, "r²SCAN-D4": 12.5, "B2GP-PLYP-D3(BJ)": 12.32}, "agreement": "They agree on its sign, and span 0.22 eV (2% of ωB97M-V's).", "of_which_eV": {"zero-point": -0.17, "spin–orbit": 0.0}, "dissociation_energy_of_AsMe2(NiPr2)⁺_into_these_in_ωB97M-V_eV": 5.24}, {"dissociative attachment": "e⁻ + AsMe2(NiPr2) → AsMe(NiPr2)⁻ + CH3", "eV": {"ωB97M-V": 1.85, "PBE0-D3(BJ)": 1.83, "r²SCAN-D4": 1.64, "B2GP-PLYP-D3(BJ)": 1.82}, "agreement": "They agree on its sign, and span 0.21 eV (11% of ωB97M-V's).", "of_which_eV": {"zero-point": -0.29, "spin–orbit": 0.0}}, {"dissociative attachment": "e⁻ + AsMe2(NiPr2) → AsMe(NiPr2) + CH3⁻", "eV": {"ωB97M-V": 2.59, "PBE0-D3(BJ)": 2.63, "r²SCAN-D4": 2.48, "B2GP-PLYP-D3(BJ)": 2.59}, "agreement": "They agree on its sign, and span 0.15 eV (6% of ωB97M-V's).", "of_which_eV": {"zero-point": -0.24, "spin–orbit": 0.0}}, {"ion pair": "e⁻ + AsMe2(NiPr2) → AsMe(NiPr2)⁺ + CH3⁻ + e⁻", "eV": {"ωB97M-V": 8.66, "PBE0-D3(BJ)": 8.72, "r²SCAN-D4": 8.57, "B2GP-PLYP-D3(BJ)": 8.56}, "agreement": "They agree on its sign, and span 0.16 eV (2% of ωB97M-V's).", "of_which_eV": {"zero-point": -0.2, "spin–orbit": 0.0}}]}, {"parts": [{"species": "AsMe2", "name": "dimethylarsenic", "spins": {"AsMe2": "doublet", "AsMe2⁺": "singlet", "AsMe2⁻": "singlet"}, "in_ωB97M-V_eV": {"adiabatic ionisation energy": 7.77, "adiabatic electron affinity": 0.64}}, {"species": "NiPr2", "name": "diisopropylaminyl radical", "spins": {"NiPr2": "doublet", "NiPr2⁺": "singlet", "NiPr2⁻": "singlet"}, "in_ωB97M-V_eV": {"adiabatic ionisation energy, to NiPr2⁺ (rearranged)": 4.59, "adiabatic electron affinity": 0.74}, "notes": ["NiPr2⁺ has 1 stretched or broken C–H bond (1.97 Å) and 1 new N–H contact at a bonding distance (1.02 Å).", "In the search's def2-SVP, the lowest form with the neutral's bonds is a triplet 3.8 eV higher, which may not be a minimum."]}], "thresholds": [{"bond dissociation energy at 0 K": "AsMe2(NiPr2) → AsMe2 + NiPr2", "eV": {"ωB97M-V": 2.36, "PBE0-D3(BJ)": 2.24, "r²SCAN-D4": 2.06, "B2GP-PLYP-D3(BJ)": 2.38}, "agreement": "They agree on its sign, and span 0.32 eV (14% of ωB97M-V's).", "of_which_eV": {"zero-point": -0.14, "spin–orbit": 0.0}}, {"dissociative ionisation": "e⁻ + AsMe2(NiPr2) → AsMe2⁺ + NiPr2 + 2 e⁻", "eV": {"ωB97M-V": 10.13, "PBE0-D3(BJ)": 10.1, "r²SCAN-D4": 10.01, "B2GP-PLYP-D3(BJ)": 10.21}, "agreement": "They agree on its sign, and span 0.20 eV (2% of ωB97M-V's).", "of_which_eV": {"zero-point": -0.16, "spin–orbit": -0.01}, "dissociation_energy_of_AsMe2(NiPr2)⁺_into_these_in_ωB97M-V_eV": 2.99}, {"dissociative ionisation": "e⁻ + AsMe2(NiPr2) → AsMe2 + NiPr2⁺ (rearranged) + 2 e⁻", "eV": {"ωB97M-V": 6.95, "PBE0-D3(BJ)": 6.89, "r²SCAN-D4": 6.8, "B2GP-PLYP-D3(BJ)": 6.96}, "agreement": "They agree on its sign, and span 0.16 eV (2% of ωB97M-V's).", "of_which_eV": {"zero-point": -0.05, "spin–orbit": 0.0}, "dissociation_energy_of_AsMe2(NiPr2)⁺_into_these_in_ωB97M-V_eV": -0.18}, {"dissociative attachment": "e⁻ + AsMe2(NiPr2) → AsMe2⁻ + NiPr2", "eV": {"ωB97M-V": 1.72, "PBE0-D3(BJ)": 1.67, "r²SCAN-D4": 1.49, "B2GP-PLYP-D3(BJ)": 1.78}, "agreement": "They agree on its sign, and span 0.29 eV (17% of ωB97M-V's).", "of_which_eV": {"zero-point": -0.17, "spin–orbit": 0.0}}, {"dissociative attachment": "e⁻ + AsMe2(NiPr2) → AsMe2 + NiPr2⁻", "eV": {"ωB97M-V": 1.62, "PBE0-D3(BJ)": 1.61, "r²SCAN-D4": 1.41, "B2GP-PLYP-D3(BJ)": 1.64}, "agreement": "They agree on its sign, and span 0.23 eV (14% of ωB97M-V's).", "of_which_eV": {"zero-point": -0.24, "spin–orbit": 0.0}}, {"ion pair": "e⁻ + AsMe2(NiPr2) → AsMe2⁻ + NiPr2⁺ (rearranged) + e⁻", "eV": {"ωB97M-V": 6.31, "PBE0-D3(BJ)": 6.32, "r²SCAN-D4": 6.24, "B2GP-PLYP-D3(BJ)": 6.36}, "agreement": "They agree on its sign, and span 0.12 eV (2% of ωB97M-V's).", "of_which_eV": {"zero-point": -0.08, "spin–orbit": 0.0}}]}], "notes": ["In ωB97M-V the lowest dissociative ionisation here is e⁻ + AsMe2(NiPr2) → AsMe2 + NiPr2⁺ (rearranged) + 2 e⁻, at 6.95 eV. It's the lowest in the other methods too.", "Of the thresholds given, the lowest whose ion keeps its own bonds is e⁻ + AsMe2(NiPr2) → AsMe(NiPr2)⁺ + CH3 + 2 e⁻, at 8.72 eV.", "In ωB97M-V the form found of AsMe2(NiPr2)⁺ lies 0.18 eV above AsMe2 and NiPr2⁺ (rearranged), so it's at best metastable, and a loose complex of those would be lower.", "In ωB97M-V the lowest dissociative attachment here is e⁻ + AsMe2(NiPr2) → AsMe2 + NiPr2⁻, at 1.62 eV. It's the lowest in the other methods too."]}, "structures": [{"species": "AsMe2(NiPr2)", "spin": "singlet", "in_ωB97X-D3(BJ)": {"parts": [{"part": "As", "count": 1, "Hirshfeld_charge_e": 0.23}, {"part": "Me", "count": 2, "distances_Å": {"As–C": 1.954}, "Hirshfeld_charge_e": -0.06}, {"part": "NiPr2", "count": 1, "distances_Å": {"As–N": 1.834}, "Hirshfeld_charge_e": -0.11}], "angles_degrees": {"C–As–C": [97], "C–As–N": [100, 102]}, "zero_point_energy_eV": 7.376, "atoms_Å": "As 0.000 0.000 0.000; C -0.679 -1.087 1.475; H -1.488 -1.763 1.162; H -1.062 -0.417 2.260; H 0.148 -1.680 1.891; C -1.739 0.660 -0.617; H -2.139 1.354 0.139; H -1.606 1.211 -1.559; H -2.466 -0.152 -0.770; C 1.556 0.103 -2.884; C 1.557 -1.182 -2.045; C 2.829 -1.292 -1.199; N 0.356 -1.326 -1.216; C -0.659 -2.289 -1.637; C -1.207 -2.027 -3.046; C -0.161 -3.731 -1.485; H 0.650 0.167 -3.505; H 2.435 0.145 -3.548; H 1.586 0.990 -2.230; H 1.558 -2.033 -2.744; H 2.840 -2.243 -0.646; H 3.732 -1.239 -1.829; H 2.879 -0.470 -0.467; H -1.503 -2.172 -0.939; H -1.602 -1.003 -3.129; H -0.427 -2.156 -3.813; H -2.022 -2.731 -3.283; H -0.956 -4.452 -1.736; H 0.165 -3.914 -0.450; H 0.693 -3.934 -2.151"}}, {"species": "AsMe2(NiPr2)⁺", "spin": "doublet", "⟨S²⟩_in_ωB97M-V": 0.76, "starts_relaxed": {"by the learned potential": 30, "by DFT": 2}, "in_ωB97X-D3(BJ)": {"parts": [{"part": "As", "count": 1, "Hirshfeld_charge_e": 0.41, "Hirshfeld_spin": 0.29}, {"part": "Me", "count": 2, "distances_Å": {"As–C": 1.936}, "Hirshfeld_charge_e": 0.09, "Hirshfeld_spin": 0.06}, {"part": "NiPr2", "count": 1, "distances_Å": {"As–N": 1.824}, "Hirshfeld_charge_e": 0.43, "Hirshfeld_spin": 0.59}], "angles_degrees": {"C–As–C": [101], "C–As–N": [103, 107]}, "zero_point_energy_eV": 7.412, "atoms_Å": "As 0.000 0.000 0.000; C -1.778 -0.741 0.190; H -2.275 -0.808 -0.788; H -2.330 -0.039 0.832; H -1.755 -1.720 0.685; C -0.402 1.798 -0.590; H -0.926 2.274 0.252; H 0.509 2.367 -0.805; H -1.064 1.772 -1.466; C 1.208 0.570 -3.375; C 1.771 -0.329 -2.271; C 2.836 0.358 -1.414; N 0.675 -0.886 -1.445; C 0.480 -2.354 -1.486; C 0.052 -2.781 -2.893; C 1.716 -3.101 -0.977; H 0.425 0.054 -3.949; H 2.020 0.834 -4.068; H 0.793 1.506 -2.976; H 2.243 -1.196 -2.753; H 3.222 -0.321 -0.640; H 3.676 0.660 -2.058; H 2.455 1.268 -0.927; H -0.352 -2.572 -0.804; H -0.842 -2.233 -3.223; H 0.853 -2.631 -3.632; H -0.189 -3.854 -2.879; H 1.490 -4.177 -0.937; H 1.989 -2.771 0.037; H 2.585 -2.971 -1.638"}}], "run_times": ["ωB97X-D3(BJ) relaxations of a neutral species, with its vibrations, and its single points in four functionals and with spin–orbit coupling, and its ions at that structure, its Hartree–Fock orbitals and its dipole in small fields, in PySCF (30 atoms): 1,303 s on 16 vCPUs (Intel Xeon).", "search over the ions' shapes, conformers and spins, with the learned potential OrbMol-v2, 5 runs (4 to 30 atoms): 24 to 314 s each on 4 vCPUs (AMD EPYC).", "ωB97X-D3(BJ) relaxations of a cation, with its vibrations, and its single points in four functionals and with spin–orbit coupling, in PySCF (30 atoms): 1,415 s on 16 vCPUs (AMD EPYC).", "ωB97X-D3(BJ) relaxations of an anion, in PySCF (30 atoms): 717 s on 16 vCPUs (AMD EPYC).", "search over shapes, conformers and spins, with the learned potential OrbMol-v2 (26 atoms): 91 s on 4 vCPUs (AMD EPYC).", "ωB97X-D3(BJ) relaxations of a neutral species, with its vibrations, and its single points in four functionals and with spin–orbit coupling, and its ions at that structure, its Hartree–Fock orbitals and its dipole in small fields, in PySCF, 2 runs (21 to 26 atoms): 1,342 to 2,989 s each on 8 vCPUs (AMD EPYC).", "ωB97X-D3(BJ) relaxations of a cation, with its vibrations, and its single points in four functionals and with spin–orbit coupling, in PySCF, 2 runs (21 to 26 atoms): 975 to 1,859 s each on 8 vCPUs (AMD EPYC, Intel Xeon).", "ωB97X-D3(BJ) relaxations of an anion, with its vibrations, and its single points in four functionals and with spin–orbit coupling, in PySCF, 2 runs (21 to 26 atoms): 511 to 4,101 s each on 8 vCPUs (AMD EPYC).", "ωB97X-D3(BJ) relaxations of a neutral species, with its vibrations, and its single points in four functionals and with spin–orbit coupling, and its ions at that structure, its Hartree–Fock orbitals and its dipole in small fields, in PySCF, 2 runs (4 to 9 atoms): 35 to 388 s each on 4 vCPUs (AMD EPYC).", "ωB97X-D3(BJ) relaxations of a cation, with its vibrations, and its single points in four functionals and with spin–orbit coupling, in PySCF, 2 runs (4 to 9 atoms): 17 to 318 s each on 4 vCPUs (AMD EPYC).", "ωB97X-D3(BJ) relaxations of an anion, with its vibrations, and its single points in four functionals and with spin–orbit coupling, in PySCF, 2 runs (4 to 9 atoms): 29 to 315 s each on 4 vCPUs (AMD EPYC)."]}